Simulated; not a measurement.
{"material": "amorphous Si₆₃C₃₁N₆ at 2.505 g/cm³", "family": "covalent amorphous films", "design": {"base": "Si", "second": "N", "second_percent": 6, "third": "C", "third_percent": 31, "fourth": null, "fourth_percent": 0, "packing": 99}, "nominal_atomic_percent": {"C": 31.0, "N": 6.0, "Si": 63.0}, "method": "One cell of this glass, which learned potentials quenched from the melt and DFT then relaxed. One cell's values scatter about the glass's. Springs hindered gas molecules from forming while it was hot, and where there is Si they also hinder any O from bonding to C or H. The density is an input. So fast a quench leaves far more dangling bonds than a real film has, and the composition may really crystallise or unmix. VASP then calculated the cells in r²SCAN+rVV10 at one k-point, without spin. A cell counts as relaxed if no force is over 0.15 eV/Å. A learned potential proposes how the ions follow a strain or a field, and directions in which it slides are pinned. That can leave one cell's modulus a fifth too high. The moduli are Voigt's averages, an upper bound. Neighbours are counted within 0.4 Å of the sum of their covalent radii but not across four-membered rings, and their means are over the atoms other than hydrogen. The mean bond length averages each kind of bond's median, and leaves out bonds to hydrogen. The formation energy is from the elements' crystals and molecules, whose runs had their own cutoff and k-meshes, with no correction. The electrons' responses are plain r²SCAN's. The spectrum is of independent electrons on a finer mesh, with the empty bands raised by HSE06's shift. The index is at 633 nm, from ε∞ in a finite field, with that spectrum's dispersion. A defect's absorption can pull a cell's index below √ε∞.", "check_against_measurements": {"summary": "Against measurements on deposited films, at their measured densities, this method's mean error, and its root-mean-square error in a change, were: Young's modulus 15% high and 31% (9 cases, and 4 with no value); index 31% high and 76% (10 cases, and 7 with no value); dielectric constant κ 4% low and 23% (13 cases, and 1 with no value). Over amorphous materials of all sorts, they were 1% high and 2% for 50 bond lengths, and 1% high and 13% for 53 coordination numbers. The index did no better than predicting no change. No formation energy or thermal conductivity was compared.", "properties": {"Young's modulus": {"bar": "missed, with an error in a change of 31%, against a bar of 22% and 143% for predicting no change", "least_change_taken_as_resolved": "37%"}, "dielectric constant κ": {"bar": "missed, with an error in a change of 23%, against a bar of 15% and 40% for predicting no change", "least_change_taken_as_resolved": "27%"}, "mean bond length": {"bar": "missed, with an error in a change of 2.7% among films, against a bar of 2% and 22% for predicting no change", "least_change_taken_as_resolved": "4%"}, "mean coordination number": {"bar": "missed, with an error in a change of 13% (15% among films), against a bar of 10% and 69% for predicting no change", "least_change_taken_as_resolved": "17%"}}, "failed": {"refractive index": "an error in a change of 76%, against a bar of 3.5% and 18% for predicting no change"}}, "atoms_in_the_cell": {"C": 31, "N": 6, "Si": 63}, "density_g_per_cm3": 2.505, "youngs_modulus_gpa": 181.725, "mean_coordination": 3.82, "mean_bond_length_angstrom": 2.045, "formation_energy_ev_per_atom": 0.164, "pressure_gpa": -4.785, "bulk_modulus_gpa": 102.565, "shear_modulus_gpa": 75.423, "failures": [], "structure_from_the_learned_potential": {"cubic_cell_side_angstrom": 11.384, "positions_angstrom": {"C": [[10.979, 1.138, 3.565], [7.065, 0.612, 11.067], [5.779, 1.494, 5.638], [7.975, 1.265, 0.496], [10.57, 5.151, 1.912], [8.636, 4.632, 9.758], [4.194, 8.567, 10.972], [7.338, 9.36, 1.125], [10.764, 4.192, 5.054], [6.691, 6.695, 10.888], [9.469, 2.212, 8.383], [7.918, 4.624, 7.093], [8.63, 2.43, 5.179], [10.927, 1.112, 6.306], [10.079, 4.381, 10.359], [8.165, 4.269, 1.21], [3.637, 5.53, 11.051], [7.949, 11.275, 3.69], [2.519, 3.602, 2.422], [6.232, 2.318, 2.806], [5.98, 3.428, 11.16], [10.536, 1.968, 0.815], [1.273, 3.483, 2.786], [9.354, 0.849, 0.952], [9.792, 0.863, 9.111], [4.896, 9.714, 10.722], [7.432, 9.379, 9.256], [3.762, 3.606, 2.044], [5.089, 10.708, 7.885], [8.097, 11.291, 6.904], [8.189, 5.434, 4.139]], "N": [[5.408, 6.87, 1.721], [1.285, 6.25, 3.937], [8.402, 7.142, 1.933], [2.644, 10.557, 8.973], [6.629, 2.064, 8.507], [4.386, 1.21, 10.006]], "Si": [[7.203, 1.591, 4.31], [7.98, 3.283, 8.464], [2.997, 1.996, 10.722], [8.356, 10.211, 5.282], [8.851, 10.531, 8.489], [0.248, 4.899, 3.467], [10.819, 9.302, 4.811], [6.776, 6.399, 4.751], [2.523, 2.96, 6.643], [0.954, 10.588, 9.362], [5.056, 9.537, 4.191], [10.887, 3.55, 8.808], [7.293, 4.881, 11.033], [2.791, 7.969, 6.89], [0.357, 0.088, 4.984], [4.184, 3.825, 0.217], [10.476, 2.348, 4.862], [2.871, 8.87, 3.326], [5.977, 1.859, 10.125], [0.099, 0.924, 8.073], [6.337, 0.725, 7.276], [1.703, 9.855, 1.466], [11.029, 6.635, 7.778], [10.85, 9.571, 2.482], [7.088, 2.804, 1.229], [2.283, 8.389, 10.98], [5.083, 3.715, 3.369], [8.789, 4.311, 5.384], [6.067, 9.063, 7.919], [1.365, 7.772, 4.89], [3.294, 5.598, 9.175], [2.086, 6.245, 0.526], [6.919, 7.512, 1.212], [4.852, 3.236, 5.752], [2.673, 6.578, 2.869], [3.249, 10.376, 7.287], [0.573, 1.843, 2.163], [10.729, 8.976, 8.666], [9.9, 3.727, 0.743], [2.549, 0.721, 1.322], [4.523, 0.401, 4.689], [1.67, 2.653, 8.858], [8.799, 5.539, 2.441], [8.736, 5.862, 8.306], [4.805, 6.849, 7.808], [9.136, 8.602, 1.291], [4.208, 10.965, 9.545], [4.881, 6.86, 0.019], [4.958, 0.843, 2.423], [6.592, 10.397, 2.572], [7.847, 7.559, 9.659], [10.57, 0.635, 10.824], [1.657, 7.234, 8.867], [11.07, 5.851, 0.124], [5.01, 6.089, 3.232], [9.995, 7.838, 10.631], [9.151, 1.415, 6.68], [6.768, 10.12, 10.902], [9.597, 0.132, 2.705], [2.493, 0.677, 5.752], [6.125, 5.162, 6.598], [6.697, 8.598, 5.636], [0.399, 4.525, 6.616]]}}, "structure_relaxed_by_dft": {"cubic_cell_side_angstrom": 11.384, "positions_angstrom": {"C": [[10.966, 1.102, 3.561], [7.078, 0.611, 11.051], [5.759, 1.465, 5.631], [7.99, 1.262, 0.479], [10.606, 5.175, 1.894], [8.695, 4.625, 9.75], [4.206, 8.574, 10.95], [7.35, 9.349, 1.102], [10.746, 4.174, 5.031], [6.717, 6.672, 10.882], [9.493, 2.102, 8.401], [7.936, 4.611, 7.087], [8.6, 2.413, 5.159], [10.884, 1.094, 6.279], [10.137, 4.371, 10.36], [8.201, 4.266, 1.216], [3.647, 5.531, 11.091], [7.923, 11.236, 3.683], [2.523, 3.599, 2.452], [6.25, 2.292, 2.785], [6.009, 3.435, 11.173], [10.554, 1.944, 0.826], [1.271, 3.483, 2.807], [9.36, 0.813, 0.963], [9.64, 0.743, 9.156], [4.879, 9.756, 10.74], [7.399, 9.33, 9.229], [3.769, 3.573, 2.081], [5.051, 10.685, 7.902], [8.049, 11.251, 6.882], [8.206, 5.447, 4.132]], "N": [[5.423, 6.875, 1.71], [1.301, 6.25, 3.979], [8.424, 7.148, 1.929], [2.58, 10.667, 9.003], [6.693, 2.048, 8.505], [4.415, 1.251, 9.973]], "Si": [[7.187, 1.561, 4.294], [8.038, 3.281, 8.459], [3.055, 2.058, 10.712], [8.298, 10.16, 5.27], [8.785, 10.484, 8.459], [0.255, 4.913, 3.464], [10.792, 9.271, 4.802], [6.754, 6.378, 4.72], [2.535, 2.959, 6.612], [0.893, 10.817, 9.381], [5.051, 9.529, 4.196], [11.045, 3.551, 8.854], [7.332, 4.868, 11.043], [2.771, 7.984, 6.904], [0.335, 0.052, 4.983], [4.223, 3.841, 0.275], [10.453, 2.332, 4.847], [2.878, 8.858, 3.335], [6.01, 1.876, 10.128], [11.238, 1.07, 8.067], [6.315, 0.699, 7.267], [1.713, 9.882, 1.468], [11.018, 6.706, 7.82], [10.866, 9.544, 2.472], [7.116, 2.799, 1.221], [2.292, 8.395, 10.978], [5.101, 3.684, 3.368], [8.779, 4.298, 5.361], [6.003, 9.015, 7.923], [1.365, 7.792, 4.9], [3.185, 5.508, 9.252], [2.101, 6.259, 0.574], [6.938, 7.506, 1.2], [4.853, 3.212, 5.719], [2.69, 6.555, 2.896], [3.2, 10.388, 7.317], [0.589, 1.832, 2.186], [10.7, 9.062, 8.646], [9.93, 3.715, 0.752], [2.576, 0.761, 1.311], [4.488, 0.387, 4.681], [2.076, 3.25, 8.932], [8.83, 5.546, 2.436], [8.748, 5.874, 8.288], [4.743, 6.754, 7.796], [9.145, 8.609, 1.277], [4.183, 11.0, 9.564], [4.91, 6.866, 0.008], [4.959, 0.826, 2.415], [6.577, 10.368, 2.555], [7.868, 7.537, 9.651], [10.522, 0.624, 10.833], [1.666, 7.245, 8.904], [11.099, 5.857, 0.105], [5.017, 6.058, 3.202], [10.029, 7.858, 10.602], [9.086, 1.362, 6.623], [6.767, 10.108, 10.875], [9.585, 0.095, 2.711], [2.457, 0.659, 5.765], [6.123, 5.124, 6.56], [6.634, 8.543, 5.647], [0.365, 4.532, 6.593]]}}, "run_times": ["melt and quenches on learned NEPs in LAMMPS, and an anneal on PET-MAD-S 1.6, 6 runs (100 atoms): 3,722 to 4,201 s each on 4 vCPUs (AMD EPYC).", "r²SCAN+rVV10 relaxation in VASP, 6 runs (100 atoms): 448 to 927 s each on 16 vCPUs (AMD EPYC, Intel Xeon).", "r²SCAN response to a field in VASP, 2 runs (100 atoms): 815 to 1,278 s each on 16 vCPUs (Intel Xeon).", "r²SCAN+rVV10 force constants in VASP, 2 runs (100 atoms): 366 to 711 s each on 16 vCPUs (AMD EPYC, Intel Xeon).", "r²SCAN+rVV10 elastic constants in VASP, 6 runs (100 atoms): 581 to 1,047 s each on 16 vCPUs (AMD EPYC, Intel Xeon).", "HSE06 levels in VASP, 4 runs (100 atoms): 83 to 131 s each on 16 vCPUs (AMD EPYC, Intel Xeon).", "r²SCAN optical spectrum in VASP, 4 runs (100 atoms): 372 to 903 s each on 16 vCPUs (AMD EPYC).", "r²SCAN response to a field in VASP, with no result, 2 runs: 46 to 5,957 s each on 16 vCPUs (AMD EPYC, Intel Xeon)."]}